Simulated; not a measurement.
{"series": "Ions by the loss of SMe from M(SMe)2, in the gas", "what_changes": "the central atom, M", "about": "These values are gathered from the members' own records, and the series may have further members that aren't given here. A pair of members is compared in the methods that have both. The methods disagree on it if two put it in opposite orders, each by more than any stated margin, and it's otherwise too close to tell if one is within that margin. Signs are counted likewise. A percentage is null where the mean size is within the margin. Agreement between methods doesn't show that they're right.", "quantities": [{"quantity": "the threshold at 0 K of dissociative attachment, with the electron on what is lost, in eV", "methods_and_checks": ["A threshold is the least energy that an electron has to bring for the parts at rest, with no barrier or resonance calculated, and a negative one means that the step gives out energy. Single points in PySCF, in a triple-zeta basis with diffuse functions (quadruple zeta for CCSD(T)), on ωB97X-D3(BJ) structures, with a shared spin–orbit shift and, unless the value is vertical, zero-point energy. A member may never have been made. Each ion has the lowest form that any start reached. Other isomers weren't searched for, and may lie lower. Thresholds of attachment aren't checked against measurements."], "members": [{"member": "e⁻ + Mg(SMe)2 → Mg(SMe) + SMe⁻", "ωB97M-V": 1.44, "PBE0-D3(BJ)": 1.35, "r²SCAN-D4": 1.34, "B2GP-PLYP-D3(BJ)": 1.41, "CCSD(T)": 1.43}, {"member": "e⁻ + Zn(SMe)2 → Zn(SMe) + SMe⁻", "ωB97M-V": 1.49, "PBE0-D3(BJ)": 1.51, "r²SCAN-D4": 1.5, "B2GP-PLYP-D3(BJ)": 1.52, "CCSD(T)": 1.58}, {"member": "e⁻ + Se(SMe)2 → Se(SMe) + SMe⁻", "ωB97M-V": 0.3, "PBE0-D3(BJ)": 0.41, "r²SCAN-D4": 0.32, "B2GP-PLYP-D3(BJ)": 0.35, "CCSD(T)": 0.31}, {"member": "e⁻ + Te(SMe)2 → Te(SMe) + SMe⁻", "ωB97M-V": 0.3, "PBE0-D3(BJ)": 0.43, "r²SCAN-D4": 0.33, "B2GP-PLYP-D3(BJ)": 0.38, "CCSD(T)": 0.31}], "agreement": {"margin": 0.05, "all methods": {"on_each_member's_sign": {"agree": 4, "disagree": 0}, "on_each_pair's_order": {"agree": 4, "disagree": 0, "too_close_to_tell": 2}}, "PBE0-D3(BJ) against ωB97M-V": {"on_each_member's_sign": {"agree": 4, "disagree": 0}, "on_each_pair's_order": {"agree": 4, "disagree": 0, "too_close_to_tell": 2}, "mean_difference": 0.0425, "mean_absolute_difference_as_percent_of_the_mean_size": 9.9, "mean_absolute_difference_in_changes_between_members_as_percent_of_their_mean_size": 15.9}, "r²SCAN-D4 against ωB97M-V": {"on_each_member's_sign": {"agree": 4, "disagree": 0}, "on_each_pair's_order": {"agree": 4, "disagree": 0, "too_close_to_tell": 2}, "mean_difference": -0.01, "mean_absolute_difference_as_percent_of_the_mean_size": 4.5, "mean_absolute_difference_in_changes_between_members_as_percent_of_their_mean_size": 8.5}, "B2GP-PLYP-D3(BJ) against ωB97M-V": {"on_each_member's_sign": {"agree": 4, "disagree": 0}, "on_each_pair's_order": {"agree": 4, "disagree": 0, "too_close_to_tell": 2}, "mean_difference": 0.0325, "mean_absolute_difference_as_percent_of_the_mean_size": 5.4, "mean_absolute_difference_in_changes_between_members_as_percent_of_their_mean_size": 7.4}, "CCSD(T) against ωB97M-V": {"on_each_member's_sign": {"agree": 4, "disagree": 0}, "on_each_pair's_order": {"agree": 4, "disagree": 0, "too_close_to_tell": 2}, "mean_difference": 0.025, "mean_absolute_difference_as_percent_of_the_mean_size": 3.4, "mean_absolute_difference_in_changes_between_members_as_percent_of_their_mean_size": 6.4}}}, {"quantity": "the threshold at 0 K of dissociative ionisation, in eV", "methods_and_checks": ["A threshold is the least energy that an electron has to bring for the parts at rest, with no barrier or resonance calculated, and a negative one means that the step gives out energy. Single points in PySCF, in a triple-zeta basis with diffuse functions (quadruple zeta for CCSD(T)), on ωB97X-D3(BJ) structures, with a shared spin–orbit shift and, unless the value is vertical, zero-point energy. A member may never have been made. Each ion has the lowest form that any start reached. Other isomers weren't searched for, and may lie lower. The check that follows covers only the members that are marked as within it. On 16 measured thresholds of dissociative ionisation (of halomethanes, three hydrides and three carbonyls), ωB97M-V is off by a mean of 0.25 eV (2.1%), which passes the limit of 3% that was set beforehand, as do its trends."], "members": [{"member": "e⁻ + Mg(SMe)2 → Mg(SMe)⁺ + SMe + 2 e⁻", "ωB97M-V": 10.21, "PBE0-D3(BJ)": 10.16, "r²SCAN-D4": 10.16, "B2GP-PLYP-D3(BJ)": 10.17, "CCSD(T)": 10.28}, {"member": "e⁻ + Zn(SMe)2 → Zn(SMe)⁺ + SMe + 2 e⁻", "ωB97M-V": 11.05, "PBE0-D3(BJ)": 10.99, "r²SCAN-D4": 11.11, "B2GP-PLYP-D3(BJ)": 11.0, "CCSD(T)": 11.14}, {"member": "e⁻ + Se(SMe)2 → Se(SMe)⁺ + SMe + 2 e⁻", "note": "In the reference determinant of CCSD(T), Se(SMe)⁺ is a mixture of spins (⟨S²⟩ is 0.41, against 0.00 for a pure singlet), which makes CCSD(T) less sure.", "ωB97M-V": 10.6, "PBE0-D3(BJ)": 10.64, "r²SCAN-D4": 10.53, "B2GP-PLYP-D3(BJ)": 10.53, "CCSD(T)": 10.55}, {"member": "e⁻ + Te(SMe)2 → Te(SMe)⁺ + SMe + 2 e⁻", "note": "The singlet of Te(SMe)⁺ lies too close to its triplet to be sure of its spin.", "ωB97M-V": 10.3, "PBE0-D3(BJ)": 10.28, "r²SCAN-D4": 10.15, "B2GP-PLYP-D3(BJ)": 10.23, "CCSD(T)": 10.31}], "agreement": {"margin": 0.05, "all methods": {"on_each_member's_sign": {"agree": 4, "disagree": 0}, "on_each_pair's_order": {"agree": 5, "disagree": 0, "too_close_to_tell": 1}}, "PBE0-D3(BJ) against ωB97M-V": {"on_each_member's_sign": {"agree": 4, "disagree": 0}, "on_each_pair's_order": {"agree": 6, "disagree": 0}, "mean_difference": -0.0225, "mean_absolute_difference_as_percent_of_the_mean_size": 0.4, "mean_absolute_difference_in_changes_between_members_as_percent_of_their_mean_size": 11.7}, "r²SCAN-D4 against ωB97M-V": {"on_each_member's_sign": {"agree": 4, "disagree": 0}, "on_each_pair's_order": {"agree": 5, "disagree": 0, "too_close_to_tell": 1}, "mean_difference": -0.0525, "mean_absolute_difference_as_percent_of_the_mean_size": 0.8, "mean_absolute_difference_in_changes_between_members_as_percent_of_their_mean_size": 23.0}, "B2GP-PLYP-D3(BJ) against ωB97M-V": {"on_each_member's_sign": {"agree": 4, "disagree": 0}, "on_each_pair's_order": {"agree": 6, "disagree": 0}, "mean_difference": -0.0575, "mean_absolute_difference_as_percent_of_the_mean_size": 0.5, "mean_absolute_difference_in_changes_between_members_as_percent_of_their_mean_size": 3.9}, "CCSD(T) against ωB97M-V": {"on_each_member's_sign": {"agree": 4, "disagree": 0}, "on_each_pair's_order": {"agree": 5, "disagree": 0, "too_close_to_tell": 1}, "mean_difference": 0.03, "mean_absolute_difference_as_percent_of_the_mean_size": 0.5, "mean_absolute_difference_in_changes_between_members_as_percent_of_their_mean_size": 17.0}}}, {"quantity": "the threshold at 0 K of dissociative attachment, with the electron on what remains, in eV", "methods_and_checks": ["A threshold is the least energy that an electron has to bring for the parts at rest, with no barrier or resonance calculated, and a negative one means that the step gives out energy. Single points in PySCF, in a triple-zeta basis with diffuse functions (quadruple zeta for CCSD(T)), on ωB97X-D3(BJ) structures, with a shared spin–orbit shift and, unless the value is vertical, zero-point energy. A member may never have been made. Each ion has the lowest form that any start reached. Other isomers weren't searched for, and may lie lower. Thresholds of attachment aren't checked against measurements."], "members": [{"member": "e⁻ + Mg(SMe)2 → Mg(SMe)⁻ + SMe", "ωB97M-V": 1.81, "PBE0-D3(BJ)": 1.73, "r²SCAN-D4": 1.81, "B2GP-PLYP-D3(BJ)": 1.83, "CCSD(T)": 1.79}, {"member": "e⁻ + Zn(SMe)2 → Zn(SMe)⁻ + SMe", "ωB97M-V": 1.61, "PBE0-D3(BJ)": 1.62, "r²SCAN-D4": 1.65, "B2GP-PLYP-D3(BJ)": 1.62, "CCSD(T)": 1.67}, {"member": "e⁻ + Se(SMe)2 → Se(SMe)⁻ + SMe", "ωB97M-V": 0.29, "PBE0-D3(BJ)": 0.39, "r²SCAN-D4": 0.33, "B2GP-PLYP-D3(BJ)": 0.31, "CCSD(T)": 0.24}, {"member": "e⁻ + Te(SMe)2 → Te(SMe)⁻ + SMe", "ωB97M-V": 0.17, "PBE0-D3(BJ)": 0.27, "r²SCAN-D4": 0.22, "B2GP-PLYP-D3(BJ)": 0.23, "CCSD(T)": 0.15}], "agreement": {"margin": 0.05, "all methods": {"on_each_member's_sign": {"agree": 4, "disagree": 0}, "on_each_pair's_order": {"agree": 6, "disagree": 0}}, "PBE0-D3(BJ) against ωB97M-V": {"on_each_member's_sign": {"agree": 4, "disagree": 0}, "on_each_pair's_order": {"agree": 6, "disagree": 0}, "mean_difference": 0.0325, "mean_absolute_difference_as_percent_of_the_mean_size": 7.5, "mean_absolute_difference_in_changes_between_members_as_percent_of_their_mean_size": 10.1}, "r²SCAN-D4 against ωB97M-V": {"on_each_member's_sign": {"agree": 4, "disagree": 0}, "on_each_pair's_order": {"agree": 6, "disagree": 0}, "mean_difference": 0.0325, "mean_absolute_difference_as_percent_of_the_mean_size": 3.4, "mean_absolute_difference_in_changes_between_members_as_percent_of_their_mean_size": 2.4}, "B2GP-PLYP-D3(BJ) against ωB97M-V": {"on_each_member's_sign": {"agree": 4, "disagree": 0}, "on_each_pair's_order": {"agree": 6, "disagree": 0}, "mean_difference": 0.0275, "mean_absolute_difference_as_percent_of_the_mean_size": 2.8, "mean_absolute_difference_in_changes_between_members_as_percent_of_their_mean_size": 2.4}, "CCSD(T) against ωB97M-V": {"on_each_member's_sign": {"agree": 4, "disagree": 0}, "on_each_pair's_order": {"agree": 6, "disagree": 0}, "mean_difference": -0.0075, "mean_absolute_difference_as_percent_of_the_mean_size": 3.9, "mean_absolute_difference_in_changes_between_members_as_percent_of_their_mean_size": 5.3}}}]}